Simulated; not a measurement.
{"formula": "RhZn3", "space_group": "Pm-3m", "property": "relaxed structure and formation energy", "method": {"name": "r²SCAN", "program": "dft", "known_error": "On alloys and other crystals with few anions or none in our tests, it missed measured formation enthalpies by 0.05 eV per atom and volumes by 1.5% on average. Its competing phases and elements may have used any of our builds. Put on one zero, their energies agreed within 0.13 meV per atom in nine of ten, but about one magnetic run in fifty ended in another state."}, "notes": ["A learned potential took the relaxation's first steps, and DFT finished it. No distortion of lower symmetry was looked for, except any that an order of spins or orbitals brings, so the crystal may be unstable against one.", "The hull is built from a list of measured and predicted phases of these elements, in the same method. Most of those were relaxed by a learned potential and then loosely by DFT, which in a few left the potential's cell as it was.", "In our tests the cohesive energies of 22 transition metals missed by 0.4 eV per atom on average, and a compound carries its elements' errors in proportion.", "The states at the Fermi level are averaged over about 0.1 eV.", "The formation energy is relative to fcc Rh and hcp Zn."], "values": {"formation_energy_eV_per_atom": -0.361, "energy_above_hull_meV_per_atom": 25, "cohesive_energy_eV_per_atom": 2.82, "band_gap_eV": 0.0, "states_at_fermi_level_per_eV_per_atom": 0.47, "unenhanced_sommerfeld_coefficient_mJ_per_K2_per_mol_of_atoms": 1.11, "density_g_per_cm3": 9.24, "volume_Å3_per_atom": 13.43, "magnetic_order": "none", "dimensions_of_bonding": 3, "is_polar": false, "nearest_neighbours_Å": {"Rh–Zn": 2.67}, "neighbours": {"Rh": "12 Zn at 2.67 Å [cuboctahedron]", "Zn": "4 Rh at 2.67 Å and 8 Zn at 2.67 Å [cuboctahedron]"}, "shortest_distances_of_other_pairs_Å": {"Rh–Rh": 3.77}, "lowest_mixture_of_other_formulas": [{"formula": "Rh2Zn5", "space_group": "Pbam", "share_of_atoms": 0.729, "formation_energy_eV_per_atom": -0.411, "structure_is_by_analogy": true}, {"formula": "Rh2Zn11", "space_group": "I-43m", "share_of_atoms": 0.271, "formation_energy_eV_per_atom": -0.275, "structure_is_from": "the Materials Project"}], "energy_above_that_mixture_meV_per_atom": 14}, "structure": {"cell": {"a": 3.774}, "sites": [["Rh", "1a", 0, 0, 0], ["Zn", "3c", 0, 0.5, 0.5]], "relaxed_in": "r²SCAN", "before_relaxation": {"source": "a calculated one from the Alexandria database", "space_group": "Pm-3m", "cell": {"a": 3.824}, "sites": [["Rh", "1a", 0, 0, 0], ["Zn", "3c", 0, 0.5, 0.5]]}}, "notes_on_the_results": {"notes": ["The crystal lies 25 meV per atom above another structure of this formula, one from Alexandria in space group I4/mmm. That structure has a formation energy of −0.386 eV per atom and 13.4 Å³ per atom, and is listed with 8 atoms in its primitive cell. On its own mesh of k-points, that structure's gap is zero in r²SCAN.", "The relaxed crystal is itself among the listed phases, one built by analogy.", "No lower state came from starting with parallel or opposed spins."]}, "run_times": {"relaxation_and_ground_state": ["The learned potential PET-MAD, first guess at the structure, which DFT may not use (4 atoms): 20 s on 4 vCPUs (AMD EPYC).", "r²SCAN single point, 9 runs: from 4 s (4 atoms, 686 k-points, light settings) to 13 s (8 atoms, 432 k-points, spin-polarised, light settings) on 4 vCPUs (Intel Xeon), summing to 68 s.", "r²SCAN relaxation, 2 runs (4 atoms): 6 s (686 k-points, 4 steps) and 13 s (4,000 k-points, 5 steps) on 4 vCPUs (Intel Xeon).", "r²SCAN single point with band energies (4 atoms, 864 k-points, bands at 140 k-points): 9 s on 4 vCPUs (Intel Xeon).", "Together these used 7.7 vCPU-minutes."]}}